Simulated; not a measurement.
{"material": "Pm-3m NdCd(110) on Pm-3m ZrRu(110)", "family": "joints between two conductors", "design": {"substrate": "ZrRu", "film": "NdCd", "fit": 1}, "method": "One abrupt interface between two stoichiometric slabs in vacuum, at 0 K, with the film strained to the substrate. Indices are on the axes of each space group's standard setting. Each crystal was relaxed beforehand in r²SCAN+rVV10 in VASP. The learned potential PET-MAD ranked its faces and endings, and with D3 chose the arrangement, and but for magnetic metals and some other magnets set the film's thinning and inner displacements and each slab's far face, which DFT holds as they are. r²SCAN+rVV10 in our DFT code (PAW, 480 eV, dipole correction) relaxed up to 6 Å on each side of the interface, and the same atoms of each slab alone, for up to three pairs of endings. The values are those of the pair with the highest work of separation less the cost of its two cuts, which is the potential's less what the bare slabs gain in DFT.", "check_against_measurements": {"summary": "The works were compared with published values for 30 pairs. The 6 pairs of solid elements, whose values rest on estimated surface energies, were 0.27 J/m² off (root mean square), but the 24 of a metal on a carbide, nitride or boride, mostly measured as liquid drops and then raised by 28% (the median by which the solid metals' calculated surface energies exceed their liquids' measured surface tensions), were 1.3 J/m² too high on average, and their differences hardly beat predicting none (1.15 against 1.26 J/m²). The work functions of 41 faces, nearly all of elements, were 0.31 eV off, and 0.11 eV too low on average. Works between other compounds, and the distance, are unchecked. About a fifth of the library was added after this comparison: most of its magnets, ordered alloys and semimetals, every crystal of over 24 atoms, and those with Pr, Nd or a noble gas.", "properties": {"work of separation": {"bar": "missed, with an error in a change of 1.18 J/m², against a bar of 0.45 and 1.44 for predicting no change", "least_change_taken_as_resolved": "1.45 J/m²"}, "contact potential": {"bar": "missed, with an error in a change of 0.41 eV, against a bar of 0.30 and 0.82 for predicting no change", "least_change_taken_as_resolved": "0.45 eV"}}}, "warnings": ["The 4f electrons of Nd are held in the core, as for a trivalent atom, by pslibrary's PAW files with an added f projector that was set by agreement with VASP.", "Nothing tests how far the two crystals would react in time, or whether this interface could be grown. Other faces, endings or oxygen contents can give very different values."], "caution": "Some of these results are doubtful; see the notes after them.", "substrate": {"formula": "ZrRu", "space_group": "Pm-3m", "lattice_lengths_A": [3.254, 3.254, 3.254], "face": "(110)", "cells_in_the_ending": 1, "outer_planes_before_relaxing": "ZrRu, ZrRu at 2.3 Å", "on_the_relaxed_bare_face": "each element's outermost atom lies at a depth of 0.0 Å for Zr and 0.2 Å for Ru", "bare_work_function_eV": 4.3}, "film": {"formula": "NdCd", "space_group": "Pm-3m", "lattice_lengths_A": [3.823, 3.823, 3.823], "face": "(110)", "cells_in_the_ending": 1, "outer_planes_before_relaxing": "NdCd, NdCd at 2.7 Å", "on_the_relaxed_bare_face": "each element's outermost atom lies at a depth of 0.0 Å for Nd and 0.2 Å for Cd", "note": "The lattice lengths are the unstrained crystal's, and the bare levels the strained film's.", "bare_work_function_eV": 3.5}, "fit": "3 cells of NdCd(110) on 4 of ZrRu(110), with [1-11] along [001], in 59.9 Å² and 70 atoms; the film is strained by −1.7% and −1.7% in the plane and +2.0% along its normal", "values": {"work_of_separation_J_per_m2": 2.78, "shortest_distance_across_A": 2.84, "contact_potential_eV": -0.8}, "standard_errors": {}, "definitions": {"work_of_separation_J_per_m2": "The energy to part the interface into two relaxed slabs, with the film still strained.", "shortest_distance_across_A": "The shortest distance between an atom of the substrate and one of the film.", "contact_potential_eV": "The film's work function less the substrate's, on the bare faces that join."}, "search": ["the learned potential PET-MAD, with D3's dispersion, relaxed 32 placings, and has a work of separation of 2.89 J/m² for this one", "ZrRu ends, before relaxing and in one cell of its face, in ZrRu, ZrRu at 2.3 Å", "NdCd ends, before relaxing and in one cell of its face, in NdCd, NdCd at 2.7 Å", "the potential has no spin, and was given La in place of Nd"], "other_endings": [], "bonding": "shortest distance across 2.84 Å (Cd–Ru, the film's atom first); contacts within 1.17 times their covalent radii and 0.7 Å of both atoms' shortest: Cd–Ru 6.7 per nm² at 2.84–3.01 Å, Cd–Zr 6.7 per nm² at 2.99–3.04 Å, Nd–Ru 6.7 per nm² at 3.02–3.22 Å, Nd–Zr 6.7 per nm² at 3.12–3.43 Å", "structure": {"cell_A": [[6.508, 0.0, 0.0], [0.0, 9.204, 0.0], [0.0, 0.0, 38.4]], "symbols": "Zr Ru Zr Ru Zr Ru Zr Ru Zr Ru Zr Ru Zr Ru Zr Ru Zr Ru Zr Ru Zr Ru Zr Ru Zr Ru Zr Ru Zr Ru Zr Ru Zr Ru Zr Ru Zr Ru Zr Ru Nd Cd Nd Cd Nd Cd Nd Cd Nd Cd Nd Cd Nd Cd Nd Cd Nd Cd Nd Cd Nd Cd Nd Cd Nd Cd Nd Cd Nd Cd", "substrate_atoms": 40, "positions_from_the_learned_potential_A": [[0.01, 0.0, 7.49], [1.63, 2.3, 7.74], [0.01, 2.3, 9.81], [1.63, 9.2, 9.83], [0.0, 0.0, 12.15], [1.63, 2.3, 12.15], [6.5, 2.33, 14.46], [1.63, 0.0, 14.45], [6.5, 0.04, 16.69], [1.64, 2.31, 16.7], [0.01, 4.6, 7.49], [1.63, 6.9, 7.74], [0.01, 6.9, 9.81], [1.63, 4.6, 9.83], [0.0, 4.6, 12.15], [1.63, 6.9, 12.15], [0.01, 6.89, 14.45], [1.63, 4.6, 14.48], [0.0, 4.62, 16.81], [1.63, 6.9, 16.7], [3.26, 0.0, 7.49], [4.89, 2.3, 7.74], [3.26, 2.3, 9.81], [4.88, 9.2, 9.83], [3.25, 0.0, 12.15], [4.88, 2.3, 12.15], [3.25, 2.32, 14.45], [4.88, 9.2, 14.45], [3.26, 9.16, 16.69], [4.85, 2.31, 16.69], [3.26, 4.6, 7.49], [4.89, 6.9, 7.74], [3.26, 6.9, 9.81], [4.88, 4.6, 9.83], [3.25, 4.6, 12.15], [4.88, 6.9, 12.15], [3.26, 6.87, 14.46], [4.88, 4.6, 14.46], [3.29, 4.58, 16.81], [4.93, 6.89, 16.69], [2.65, 1.6, 30.91], [5.91, 1.6, 30.5], [4.81, 0.07, 27.78], [3.73, 3.14, 28.19], [2.64, 1.61, 25.06], [5.89, 1.61, 25.06], [4.85, 0.11, 21.9], [3.56, 3.03, 22.43], [3.11, 1.65, 19.29], [6.39, 1.9, 19.03], [4.82, 4.67, 30.91], [1.57, 4.67, 30.5], [0.47, 3.13, 27.78], [5.9, 6.21, 28.19], [4.81, 4.68, 25.06], [1.56, 4.68, 25.06], [0.39, 3.17, 22.14], [5.88, 6.35, 22.48], [4.9, 4.6, 20.0], [1.65, 4.61, 19.34], [0.48, 7.74, 30.91], [3.74, 7.74, 30.5], [2.64, 6.2, 27.78], [1.56, 0.07, 28.19], [0.47, 7.75, 25.06], [3.72, 7.75, 25.06], [2.57, 6.25, 22.18], [1.6, 0.16, 22.25], [0.18, 7.55, 19.29], [3.41, 7.31, 19.04]], "relaxed_positions_A": [[0.01, 0.0, 7.49], [1.63, 2.3, 7.74], [0.01, 2.3, 9.81], [1.63, 9.2, 9.83], [0.0, 0.0, 12.15], [1.63, 2.3, 12.15], [6.5, 2.32, 14.45], [1.63, -0.0, 14.43], [6.5, 0.05, 16.68], [1.62, 2.3, 16.67], [0.01, 4.6, 7.49], [1.63, 6.9, 7.74], [0.01, 6.9, 9.81], [1.63, 4.6, 9.83], [0.0, 4.6, 12.15], [1.63, 6.9, 12.15], [0.01, 6.89, 14.44], [1.63, 4.6, 14.47], [-0.02, 4.61, 16.8], [1.63, 6.9, 16.68], [3.26, 0.0, 7.49], [4.89, 2.3, 7.74], [3.26, 2.3, 9.81], [4.88, 9.2, 9.83], [3.25, 0.0, 12.15], [4.88, 2.3, 12.15], [3.25, 2.32, 14.44], [4.88, 9.2, 14.42], [3.26, 9.16, 16.68], [4.83, 2.31, 16.68], [3.26, 4.6, 7.49], [4.89, 6.9, 7.74], [3.26, 6.9, 9.81], [4.88, 4.6, 9.83], [3.25, 4.6, 12.15], [4.88, 6.9, 12.15], [3.26, 6.88, 14.45], [4.88, 4.6, 14.46], [3.27, 4.59, 16.8], [4.93, 6.89, 16.68], [2.66, 1.58, 30.71], [5.91, 1.58, 30.3], [4.82, 0.04, 27.58], [3.74, 3.12, 27.99], [2.65, 1.59, 24.86], [5.9, 1.59, 24.86], [4.86, 0.02, 21.97], [3.77, 3.03, 22.35], [3.03, 1.69, 19.27], [6.34, 1.88, 19.05], [4.83, 4.65, 30.71], [1.58, 4.65, 30.3], [0.48, 3.11, 27.58], [5.91, 6.19, 27.99], [4.82, 4.66, 24.86], [1.56, 4.66, 24.86], [0.58, 3.06, 22.08], [6.0, 6.2, 22.35], [4.88, 4.61, 19.83], [1.63, 4.62, 19.36], [0.49, 7.71, 30.71], [3.74, 7.72, 30.3], [2.65, 6.18, 27.58], [1.57, 0.05, 27.99], [0.48, 7.73, 24.86], [3.73, 7.73, 24.86], [2.67, 6.19, 22.1], [1.61, 0.01, 22.17], [0.21, 7.53, 19.28], [3.42, 7.35, 19.06]], "largest_force_eV_per_A": 0.062}, "notes_on_the_results": {"warnings": ["In the joined cell, through much of the slab of NdCd, some distances between neighbours have changed by about 0.3 Å beyond any strain, so it may no longer have the structure that is named."]}, "run_times": ["structure search with the learned potential PET-MAD and D3 (70 atoms): 102 s on 16 vCPUs (AMD EPYC).", "r²SCAN+rVV10 relaxation of a slab in our DFT code, 3 runs (30 to 70 atoms): 54 to 361 s each on 16 vCPUs (AMD EPYC).", "r²SCAN+rVV10 single point of a slab in our DFT code, 3 runs (30 to 70 atoms): 44 to 193 s each on 16 vCPUs (AMD EPYC)."]}